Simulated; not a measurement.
{"formula": "Ca3GeO", "space_group": "Pnma", "property": "phonon spectrum", "method": {"name": "harmonic phonons by finite displacements in r²SCAN", "program": "The DFT code for the forces and phonopy 4.13 for the interpolation, with our own scripts for the force constants and sums", "known_error": "In our tests of r²SCAN on insulators without moments, the highest optical frequency at Γ, without any longitudinal shift, was typically 1.3% from the measured one (91 crystals) and the entropy at 298 K 1.2% (62), with nine in ten within about 6 and 4%, but one soft polar mode was 30% too low."}, "notes": ["The force constants are from frozen waves at 8 distinct wavevectors, on a superlattice that is at least 13 Å across.", "The LO–TO splitting is from Born charges and ε∞ found by perturbation theory with r²SCAN.", "The sums over the modes are given whether or not the crystal survives to each temperature, and leave out anharmonicity and thermal expansion.", "An instability between the calculated wavevectors could be missed, as could a weak one to a uniform strain.", "The Debye temperature is that of a Debye spectrum with the same mean frequency, and can lie far from the usual one, which rests on the sound waves.", "The dispersion's lines are in the reciprocal axes of the conventional cell, and run from Γ up to the wave that doubles the primitive cell. A point with * is interpolated, which is least sure for the lowest branches, and can make a real mode imaginary. At ζ = 0 the longitudinal modes have their shift for that direction.", "Wavevectors q are in the reciprocal axes of the conventional cell."], "caution": "The crystal's structure or ground state is in some doubt; see the notes after the results.", "values": {"has_imaginary_modes": false, "highest_frequency_cm-1": 429, "optical_frequencies_at_gamma_cm-1": [27, 32, 33, 59, 85, 103, 104, 108, 112, 112, 118, 124, 124, 126, 127, 128, 133, 133, 143, 146, 149, 150, 152, 153, 161, 163, 163, 170, 195, 195, 196, 198, 213, 221, 222, 227, 245, 250, 254, 262, 265, 268, 271, 333, 333, 334, 335, 335, 339, 339, 364, 376, 378, 384, 384, 386, 429], "frequencies_at_zone_boundary_cm-1": {"q = (0, 1/2, 0)": [31, 31, 62, 62, 67, 67, 81, 81, 89, 89, 103, 103, 109, 109, 119, 119, 121, 121, 130, 130, 134, 134, 141, 141, 152, 152, 160, 160, 179, 179, 196, 196, 202, 202, 209, 209, 210, 210, 235, 235, 255, 255, 260, 260, 271, 271, 329, 329, 337, 337, 337, 337, 377, 377, 380, 380, 380, 380, 414, 414], "q = (1/2, 0, 1/2)": [40, 40, 85, 85, 95, 95, 100, 100, 102, 102, 109, 109, 127, 127, 129, 129, 132, 132, 148, 148, 151, 151, 154, 154, 157, 157, 162, 162, 168, 168, 171, 171, 196, 196, 197, 197, 213, 213, 248, 248, 249, 249, 254, 254, 272, 272, 332, 332, 335, 335, 338, 338, 339, 339, 375, 375, 376, 376, 429, 429], "q = (0, 1/2, 1/2)": [66, 66, 73, 73, 81, 81, 90, 90, 97, 97, 100, 100, 113, 113, 119, 119, 121, 121, 124, 124, 136, 136, 144, 144, 174, 174, 180, 180, 180, 180, 189, 189, 201, 201, 203, 203, 225, 225, 229, 229, 234, 234, 236, 236, 307, 307, 307, 307, 356, 356, 357, 357, 358, 358, 358, 358, 385, 385, 386, 386], "q = (0, 0, 1/2)": [68, 68, 79, 79, 82, 82, 85, 85, 93, 93, 104, 104, 114, 114, 116, 116, 124, 124, 131, 131, 140, 140, 140, 140, 148, 148, 168, 168, 175, 175, 200, 200, 207, 207, 215, 215, 220, 220, 225, 225, 236, 236, 248, 248, 294, 294, 312, 312, 336, 336, 355, 355, 360, 360, 373, 373, 385, 385, 395, 395], "q = (1/2, 1/2, 0)": [73, 73, 73, 73, 84, 84, 84, 84, 104, 104, 104, 104, 119, 119, 119, 119, 127, 127, 127, 127, 137, 137, 137, 137, 179, 179, 179, 179, 185, 185, 185, 185, 198, 198, 198, 198, 229, 229, 229, 229, 235, 235, 235, 235, 305, 305, 305, 305, 356, 356, 356, 356, 358, 358, 358, 358, 385, 385, 385, 385], "q = (1/2, 0, 0)": [74, 74, 78, 78, 87, 87, 89, 89, 96, 96, 108, 108, 118, 118, 121, 121, 124, 124, 130, 130, 131, 131, 148, 148, 152, 152, 156, 156, 175, 175, 203, 203, 210, 210, 214, 214, 221, 221, 222, 222, 239, 239, 247, 247, 292, 292, 312, 312, 336, 336, 356, 356, 361, 361, 372, 372, 386, 386, 394, 394], "q = (1/2, 1/2, 1/2)": [79, 79, 79, 79, 99, 99, 99, 99, 111, 111, 111, 111, 120, 120, 120, 120, 134, 134, 134, 134, 145, 145, 145, 145, 160, 160, 160, 160, 165, 165, 165, 165, 219, 219, 219, 219, 229, 229, 229, 229, 236, 236, 236, 236, 304, 304, 304, 304, 337, 337, 337, 337, 360, 360, 360, 360, 398, 398, 398, 398]}, "dispersion_cm-1": {"(ζ, 0, 0)": {"ζ = 0": [0, 0, 0, 27, 32, 33, 59, 85, 103, 104, 108, 112, 118, 120, 125, 126, 127, 128, 133, 133, 137, 146, 149, 150, 152, 153, 161, 161, 163, 163, 170, 195, 195, 196, 198, 213, 221, 222, 227, 245, 250, 254, 265, 267, 268, 271, 333, 333, 334, 335, 339, 339, 364, 374, 376, 384, 384, 384, 386, 429], "ζ = 1/4*": [41, 46, 51, 59, 63, 68, 75, 85, 103, 109, 115, 116, 119, 121, 122, 123, 124, 127, 131, 134, 135, 140, 140, 141, 147, 152, 154, 158, 161, 171, 188, 197, 203, 209, 212, 213, 222, 223, 227, 230, 240, 243, 260, 260, 273, 286, 317, 334, 335, 341, 343, 346, 351, 371, 379, 381, 385, 386, 388, 412], "ζ = 1/2": [74, 74, 78, 78, 87, 87, 89, 89, 96, 96, 108, 108, 118, 118, 121, 121, 124, 124, 130, 130, 131, 131, 148, 148, 152, 152, 156, 156, 175, 175, 203, 203, 210, 210, 214, 214, 221, 221, 222, 222, 239, 239, 247, 247, 292, 292, 312, 312, 336, 336, 356, 356, 361, 361, 372, 372, 386, 386, 394, 394]}, "(0, ζ, 0)": {"ζ = 0": [0, 0, 0, 27, 32, 33, 59, 85, 104, 104, 108, 112, 112, 118, 124, 125, 126, 128, 133, 133, 143, 146, 149, 150, 152, 153, 161, 162, 163, 163, 170, 195, 195, 196, 198, 213, 221, 222, 227, 245, 250, 254, 262, 268, 270, 271, 333, 334, 335, 335, 338, 339, 364, 374, 376, 378, 384, 384, 390, 429], "ζ = 1/4*": [27, 31, 34, 40, 47, 55, 68, 81, 92, 104, 108, 109, 115, 119, 120, 120, 125, 127, 128, 132, 134, 137, 142, 147, 150, 151, 157, 167, 167, 180, 187, 193, 195, 196, 200, 214, 216, 222, 225, 248, 248, 253, 260, 266, 270, 271, 320, 335, 335, 338, 338, 351, 357, 377, 378, 380, 383, 385, 395, 426], "ζ = 1/2": [31, 31, 62, 62, 67, 67, 81, 81, 89, 89, 103, 103, 109, 109, 119, 119, 121, 121, 130, 130, 134, 134, 141, 141, 152, 152, 160, 160, 179, 179, 196, 196, 202, 202, 209, 209, 210, 210, 235, 235, 255, 255, 260, 260, 271, 271, 329, 329, 337, 337, 337, 337, 377, 377, 380, 380, 380, 380, 414, 414]}, "(0, 0, ζ)": {"ζ = 0": [0, 0, 0, 27, 32, 33, 59, 85, 103, 104, 108, 112, 115, 118, 124, 125, 126, 127, 128, 133, 142, 143, 147, 149, 152, 153, 161, 163, 163, 169, 170, 195, 195, 196, 198, 213, 221, 222, 227, 245, 250, 254, 262, 265, 271, 273, 333, 333, 334, 335, 339, 339, 364, 372, 378, 378, 384, 386, 389, 429], "ζ = 1/4*": [41, 47, 51, 56, 61, 61, 75, 95, 99, 102, 107, 111, 113, 117, 120, 121, 124, 127, 127, 132, 133, 133, 141, 151, 152, 153, 160, 163, 165, 176, 179, 196, 202, 210, 211, 214, 217, 225, 228, 236, 238, 240, 255, 261, 278, 287, 318, 334, 335, 341, 344, 346, 351, 369, 377, 377, 386, 388, 391, 412], "ζ = 1/2": [68, 68, 79, 79, 82, 82, 85, 85, 93, 93, 104, 104, 114, 114, 116, 116, 124, 124, 131, 131, 140, 140, 140, 140, 148, 148, 168, 168, 175, 175, 200, 200, 207, 207, 215, 215, 220, 220, 225, 225, 236, 236, 248, 248, 294, 294, 312, 312, 336, 336, 355, 355, 360, 360, 373, 373, 385, 385, 395, 395]}}, "density_of_states": {"bin_width_cm-1": 25, "percent_of_modes": [0, 1, 5, 8, 14, 11, 8, 6, 9, 8, 2, 3, 3, 7, 6, 6, 1, 0]}, "mean_frequency_cm-1": 204, "mean_frequency_by_element_cm-1": {"Ca": 184, "Ge": 120, "O": 350}, "debye_temperature_of_the_mean_frequency_K": 392, "widest_gap_cm-1": 0, "zero_point_energy_meV_per_atom": 38.0, "vibrational_free_energy_meV_per_atom": {"50 K": 38, "100 K": 35, "200 K": 18, "298 K": -8, "600 K": -130, "1000 K": -351}, "vibrational_entropy_J_per_K_mol_atoms": {"50 K": 2.6, "100 K": 9.3, "200 K": 21.3, "298 K": 29.9, "600 K": 46.5, "1000 K": 59.0}, "isochoric_heat_capacity_J_per_K_mol_atoms": {"50 K": 5.9, "100 K": 13.6, "200 K": 20.4, "298 K": 22.7, "600 K": 24.3, "1000 K": 24.7}, "isochoric_specific_heat_at_298_K_J_per_g_K": 0.543, "mean_on_site_force_constant_N_per_m": {"Ca": 95, "Ge": 66, "O": 119}, "rms_displacement_along_one_axis_at_298_K_Å": {"Ca": 0.109, "Ge": 0.095, "O": 0.08}, "rms_displacement_along_one_axis_at_0_K_Å": {"Ca": 0.054, "Ge": 0.046, "O": 0.057}, "rms_displacement_by_axis_at_298_K_Å": {"Ca": {"a": 0.111, "b": 0.108, "c": 0.107}, "Ge": {"a": 0.096, "b": 0.095, "c": 0.095}, "O": {"a": 0.08, "b": 0.081, "c": 0.081}}}, "structure": {"cell": {"a": 6.649, "b": 9.413, "c": 6.669}, "sites": [["Ca", "4c", 0.002, 0.25, 0.0384], ["Ca", "8d", 0.2353, 0.0195, 0.7353], ["Ge", "4c", 0.4934, 0.25, -0.0011], ["O", "4a", 0, 0, 0]], "relaxed_in": "r²SCAN", "starting_structure": "a measured one from the Crystallography Open Database"}, "ground_state": {"method": "r²SCAN", "program": "dft", "energy_above_hull_meV_per_atom": 0, "magnetic_order": "none"}, "notes_on_the_results": {"notes": ["The optical frequencies at Γ are without the shift of the longitudinal modes, which takes none above the highest.", "The zone's boundary is listed only where a wave doubles the cell. The softest mode there has 89% of its kinetic energy on Ca and 10% on Ge. Ca moves furthest.", "The spectrum has no gap wider than 6 cm⁻¹.", "The remaining notes are on the crystal's structure and ground state.", "In r²SCAN, a gap as narrow as this crystal's is often half the real one, or less."]}, "run_times": {"this_property": ["r²SCAN single point, 81 runs: from 21 s (20 atoms, 192 k-points) to 2.8 min (40 atoms, 96 k-points) on 16 vCPUs, summing to 2.6 h.", "r²SCAN DFPT permittivity and Born charges with their ground state (20 atoms, 96 k-points, 567-point k-mesh for the density and further k-points of its own for the field's response): 11 min on 16 vCPUs (AMD EPYC).", "phonopy, phonon spectrum and thermal properties from given force constants (20 atoms): 3 s on 4 vCPUs (AMD EPYC).", "phonopy, phonon density of states from given force constants (20 atoms): 2 s on 4 vCPUs (AMD EPYC).", "phonopy, phonon dispersion from given force constants (20 atoms): 2 s on 4 vCPUs (AMD EPYC).", "Together these used 44 vCPU-hours."]}}